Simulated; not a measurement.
{"formula": "Ca2RuOsO6", "space_group": "P2_1/m", "property": "electric field gradients and quadrupole couplings", "method": {"name": "r²SCAN", "program": "dft", "known_error": "These runs use the DFT code's usual PAW data, as the ground state did."}, "notes": ["The gradients are for atoms at rest. Vzz is the tensor's principal value of largest size. A coupling is the size of eQVzz/h, for the isotope's tabulated quadrupole moment Q (Stone, IAEA, INDC(NDS)-0833, 2021). A site's number counts its element's sites in the structure's order.", "Spin–orbit coupling is left out, which can move the gradients at and beside Os. In our tests it moved some heavy elements' by next to nothing, and Bi's in Bi₂Se₃ by over half.", "We haven't compared a gradient at Os with measurement, so the known error doesn't cover it.", "The gradients are those of the magnetic state, whose order, uneven filling of the orbitals or slight distortion can give a site a gradient or an asymmetry that the structure's symmetry forbids. Where it makes a site's atoms differ, the largest is given. An NQR line leaves out the hyperfine field of that order, which would split it.", "The remaining notes are on the crystal's structure and ground state.", "Without a U, r²SCAN can turn an insulating oxide or halide with moments into a metal.", "The magnetic orders were compared without spin–orbit coupling, which is strong on Ru and Os, and can change which is lowest.", "r²SCAN can give a metal moments that are too large, or that the real one lacks, and can choose the wrong order."], "structure": {"cell": {"a": 5.355, "b": 7.647, "c": 5.6, "beta": 90}, "sites": [["Ca", "2e", 0.0172, 0.25, 0.5653], ["Ca", "2e", 0.4835, 0.25, 0.0585], ["Ru", "2a", 0, 0, 0], ["Os", "2d", 0.5, 0, 0.5], ["O", "2e", 0.5995, 0.25, 0.4703], ["O", "2e", 0.9071, 0.25, 0.9745], ["O", "4f", 0.2, 0.0487, 0.3058], ["O", "4f", 0.3103, 0.0496, 0.794]], "relaxed_in": "r²SCAN", "starting_structure": "a calculated one from the Open Quantum Materials Database"}, "values": {"sites": {"Ca1": {"Vzz_1e21_V_per_m2": -2.06, "asymmetry": 0.16, "isotope": "43Ca", "quadrupole_coupling_size_MHz": 2.03, "highest_NQR_line_MHz": 0.434}, "Ca2": {"Vzz_1e21_V_per_m2": -2.08, "asymmetry": 0.29, "isotope": "43Ca", "quadrupole_coupling_size_MHz": 2.06, "highest_NQR_line_MHz": 0.437}, "Ru": {"Vzz_1e21_V_per_m2": 2.87, "asymmetry": 0.37, "isotope": "101Ru", "quadrupole_coupling_size_MHz": 31.9, "highest_NQR_line_MHz": 9.33}, "Os": {"Vzz_1e21_V_per_m2": 8.53, "asymmetry": 0.63, "Vzz_axis": "at 80° to its shortest bond (to O)", "isotope": "189Os", "quadrupole_coupling_size_MHz": 177, "highest_NQR_line_MHz": 94.5}, "O1": {"Vzz_1e21_V_per_m2": 9.96, "asymmetry": 0.27, "isotope": "17O", "quadrupole_coupling_size_MHz": 6.16, "highest_NQR_line_MHz": 1.82}, "O2": {"Vzz_1e21_V_per_m2": 7.81, "asymmetry": 0.29, "isotope": "17O", "quadrupole_coupling_size_MHz": 4.83, "highest_NQR_line_MHz": 1.43}, "O3": {"Vzz_1e21_V_per_m2": 9.13, "asymmetry": 0.14, "isotope": "17O", "quadrupole_coupling_size_MHz": 5.65, "highest_NQR_line_MHz": 1.69}, "O4": {"Vzz_1e21_V_per_m2": 9.11, "asymmetry": 0.18, "isotope": "17O", "quadrupole_coupling_size_MHz": 5.64, "highest_NQR_line_MHz": 1.68}}}, "ground_state": {"method": "r²SCAN", "program": "dft", "energy_above_hull_meV_per_atom": 23, "magnetic_order": "ferromagnetic"}, "notes_on_the_results": {"notes": ["By Löwdin's projections in the DFT code, Os's d orbitals hold 5.88 electrons, and dxy + dx²−y² − (dxz + dyz)/2 − dz² is 0.00, with z along the axis of Vzz. These counts move charge from anions to cations, so they compare only between sites with like neighbours, and to about 0.03 electron. A positive imbalance makes Vzz more positive, but uneven p orbitals, which aren't counted, often outweigh it.", "At Ca1, Ca2, Ru, O1, O2, O3 and O4, a coarser mesh of k-points may change the gradient by up to a quarter, or by 0.04 × 10²¹ V/m² where it is small.", "The gradient at Os or Ru depends on how its open d shell is filled, which spin–orbit coupling, left out here, can change. In our tests on four salts of Fe with nearly degenerate d orbitals, the splittings were mostly 1.6 to 3 times too large.", "The remaining notes are on the crystal's structure and ground state.", "Spin–orbit coupling takes the ground state's density of states at the Fermi level from 0.11 to 0.16 per eV per atom."]}, "run_times": {"this_property": ["r²SCAN single point with electric field gradients (20 atoms, 840 k-points, spin-polarised): 3.2 min on 16 vCPUs (Intel Xeon).", "r²SCAN single point with electric field gradients on a coarser k-mesh as a check (20 atoms, 392 k-points, spin-polarised): 1.9 min on 16 vCPUs (Intel Xeon).", "r²SCAN single point (20 atoms, 512 k-points, spin-polarised): 3.6 min on 16 vCPUs (Intel Xeon).", "Together these used 2.3 vCPU-hours."]}}